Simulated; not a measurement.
{"formula": "Zn2OS", "space_group": "I-42d", "property": "point defect", "of": {"defect": "interstitial H"}, "method": {"name": "r²SCAN supercell at one k-point, searched from several starting structures in PBEsol, relaxed in VASP, given its energies by single points in our DFT code, corrected for its size, and set against HSE06's band edges", "program": "VASP 6.6.1 for the supercells' structures, with our DFT code for their energies, our DFT code for the band edges and the permittivity, and pydefect 0.10.1 for the correction", "known_error": "Hydrogen's levels were 0.07 eV from measured ones on average in eight semiconductors; formation energies were 0.5 eV off for Schottky and Frenkel pairs, nearly all in halides, and a like calculation of neutral oxygen vacancies was 0.8 eV off. All those tests but the oxygen vacancies' had VASP's energies for the supercells, and not our DFT code's. The cells weren't relaxed again in our DFT code, which would usually change the energies only slightly."}, "notes": ["Charges from +1 to −1 were calculated, in a supercell of 64 atoms whose images lie 9.9 Å apart. There, at one mean-value k-point, away from Γ, VASP relaxed eleven defect structures with PBEsol, and then, with r²SCAN, the best at each charge that the defect held. A relaxation stops, often at its first step in the second functional, once it is predicted to gain under 4 meV more in the first or 8 meV in the second, and that gain is counted. One that runs out of steps may have up to 50 meV left. The size correction (after Kumagai and Oba) uses a static permittivity of 9.4 to 9.7 by axis.", "Only its likeliest places were calculated, so a lower one may have been missed. Only the nearest neighbours are listed, so longer bonds may be left out. HSE06 often makes so wide a gap too narrow, by a few tenths of an eV or, in the widest, by over 2 eV, so levels may lie further from one edge or both than is given, and one just inside the true gap may be missed. The edges' error also passes into the formation energies of charged states, and of those with a shallow or localised carrier.", "The remaining notes are on the crystal's structure and ground state.", "The gap of an oxide of Zn, Cd, In or tetravalent Sn in r²SCAN is often half the real one."], "structure": {"cell": {"a": 4.958, "c": 9.901}, "sites": [["Zn", "8d", 0.1943, 0.25, 0.125], ["O", "4a", 0, 0, 0], ["S", "4b", 0, 0, 0.5]], "relaxed_in": "r²SCAN", "starting_structure": "a calculated one from the Open Quantum Materials Database"}, "values": {"host_band_gap_eV": 2.56, "stable_charges": [1, 0], "transition_levels": [{"charges": "+1/0", "above_valence_band_eV": 2.53, "below_conduction_band_eV": 0.03, "kind": "shallow donor"}], "formation_energy_with_fermi_level_at_valence_band_top_eV": {"+1": -0.49, "0": 2.04, "-1": 4.61}, "formation_energy_with_fermi_level_in_mid_gap_eV": 0.79, "growth_for_these_energies": {"favours_the_defect": "most", "chemical_potentials_from_elements_at_0_K_eV": {"H": -0.71}, "in_equilibrium_with": ["H₂ gas at 1000 K and 1 bar"]}}, "ground_state": {"method": "r²SCAN", "program": "our DFT code", "energy_above_hull_meV_per_atom": 65, "magnetic_order": "none"}, "notes_on_the_results": {"notes": ["Aligned by the mean electrostatic potential, HSE06's valence-band top lies 0.57 eV below r²SCAN's, and its conduction-band bottom 0.26 eV above r²SCAN's, whose gap is 1.73 eV with the supercell's settings. Unless it is said below, a deep level stays put while those edges move, so its depth changes by that edge's shift.", "The formation energies and levels are from single points in our DFT code with r²SCAN, at the same k-point, on the structures that VASP relaxed: the perfect cell's and the defect's at charges of +1, 0 and −1. The elements' energies are our DFT code's too, as the chemical potentials are. The structures, the spins, the orbitals that decide which states count and the band masses are VASP's. So are r²SCAN's own gap and band edges above.", "The level (+1/0) is shallow: no deeper state of its electron was found by a search that began in PBEsol, and a hydrogen-like model with a calculated band mass of 0.19 free-electron masses binds it by roughly 0.029 eV. No negative state was found to be stable in the gap (though −1 misses by only 0.01 eV).", "At a charge of +1, it has 1 O at 0.97 Å, and one Zn atom has moved 0.9 Å away from it.", "At a charge of −1 it or the atoms near it can rearrange, but the best such structure that was found misses being stable by 0.01 eV where it comes nearest: it has 2 Zn at 1.67 Å.", "H₂ is taken as no richer than at 1000 K and 1 bar, and all else is at 0 K. Steam and hydrogen's other gaseous compounds are counted only as solids at 0 K, so in a crystal that hydrogen reduces easily the true formation energy is higher. With the Fermi level less than 0.49 eV above the valence-band top its energy is below zero, so it would form until it had pushed the Fermi level back."]}, "run_times": {"this_property": ["Our DFT code, r²SCAN single point, 5 runs: from 6 s (8 atoms, 75 k-points) to 39 s (65 atoms, 1 k-point, charged cell) on 4 vCPUs (Intel Xeon), summing to 2.3 min.", "Our DFT code, HSE06 single point with band energies (8 atoms, 75 k-points, bands at 1 k-point): 17 s on 16 vCPUs (AMD EPYC).", "Our DFT code, r²SCAN single point with band energies (8 atoms, 147 k-points, bands at 4 k-points): 8 s on 4 vCPUs (AMD EPYC).", "Our DFT code, r²SCAN DFPT Γ-point phonons, permittivity and Born charges with their ground state (8 atoms, 128 k-points, 432-point k-mesh for the density and further k-points of its own for the field's response): 28 s on 16 vCPUs (AMD EPYC).", "pydefect, finite-size charge corrections, 11 runs: 2 to 3 s each on 4 vCPUs (AMD EPYC), summing to 26 s.", "Its runs, timed or not, include those on the perfect crystal, and any on an element, but not those behind its hull of competing phases."]}}